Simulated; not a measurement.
{"formula": "SrCrO4", "space_group": "I4_1/amd", "property": "effective masses", "method": {"name": "r²SCAN without spin–orbit coupling or phonons, as the bare bands' conductivity masses, averaged over each edge's carriers at 300 K", "program": "The DFT code and BoltzTraP2 26.3.1", "known_error": "We have no test on bands as narrow as its holes', whose masses depend strongly on the functional, and whose real carriers often hop as small polarons, while in our tests the electrons' masses of 12 semiconductors were 8% off HSE06's."}, "notes": ["A carrier's mass is the harmonic mean over directions.", "The distance to the next band is the least at one k-point, among the states within 0.1 eV of the edge.", "The remaining notes are on the crystal's structure and ground state.", "In a chromate or an alkali metal's vanadate, the gap in r²SCAN can be too wide, as four were by 15 to 23% in our tests."], "structure": {"origin_choice": 2, "cell": {"a": 7.533, "c": 6.523}, "sites": [["Sr", "4a", 0, 0.75, 0.125], ["Cr", "4b", 0, 0.25, 0.375], ["O", "16h", 0, 0.0768, 0.2225]], "relaxed_in": "r²SCAN", "starting_structure": "a calculated one from the Open Quantum Materials Database"}, "values": {"electron_mass_mₑ": 1.6, "electron_masses_by_direction_mₑ": {"in the ab plane": 1.6, "along c": 1.6}, "electron_density_of_states_mass_mₑ": 1.5, "effective_density_of_conduction_states_at_300_K_per_cm3": 4.6e+19, "conduction_bottom_at": "Γ", "distance_to_the_next_conduction_band_eV": 0.3, "hole_mass_mₑ": 5.6, "hole_masses_by_direction_mₑ": {"in the ab plane": 4.5, "along c": 10}, "hole_density_of_states_mass_mₑ": 7.2, "effective_density_of_valence_states_at_300_K_per_cm3": 4.9e+20, "valence_top_at": "Γ", "distance_to_the_next_valence_band_eV": 0.01}, "ground_state": {"method": "r²SCAN", "program": "dft", "energy_above_hull_meV_per_atom": 9, "magnetic_order": "none"}, "notes_on_the_results": {"notes": ["The remaining notes are on the crystal's structure and ground state.", "The crystal lies 9 meV per atom above another structure of this formula, a measured one (COD 9014695) in space group P2_1/c."]}, "run_times": {"this_property": ["r²SCAN single point with band energies, 2 runs (12 atoms, 45 k-points): 10 s (bands at 40 k-points) and 14 s (bands at 93 k-points) on 4 vCPUs (AMD EPYC).", "r²SCAN single point with band energies, 3 runs (12 atoms, 45 k-points): from 7 s (bands at 213 k-points) to 14 s (bands at 320 k-points) on 16 vCPUs (AMD EPYC), summing to 35 s.", "BoltzTraP2, band interpolation and Boltzmann transport (12 atoms, 8 bands, 322 irreducible k-points): 7 s on 4 vCPUs (AMD EPYC).", "Together these used 11 vCPU-minutes."]}}